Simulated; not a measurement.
{"formula": "BaAu2Ga3", "space_group": "P6/mmm", "property": "optical response and colour of a metal", "method": {"name": "r²SCAN", "program": "dft", "known_error": "In our tests on 21 metals, its reflectance near 633 nm missed the measured one by 4 percentage points in the median, but by 19 to 28 in copper, TiN and AuAl₂, and in an earlier test by 38 in VN."}, "notes": ["The spectrum is that of independent particles, without local fields or spin–orbit coupling. The free electrons' damping isn't calculated, but taken as 0.1 eV. The transitions between bands are smeared by 0.1 eV, and their lifetimes, which would smooth peaks and dips, are left out.", "A reflectance is a flat surface's at normal incidence, and the colour is that of its mirror reflection in daylight. They and ε are means over polarisations. The film is free-standing and has that mean ε, and the sunlight is AM1.5G. The sphere is far smaller than the wavelength, and a value for a range is a mean over photon energy.", "r²SCAN puts the filled d bands of Au too high, so any transitions from them begin too low, in a true metal by some tenths of an eV.", "The lowest plasmon is taken as the first energy at which ε₁ rises through zero with an ε₂ under 2, or under 5 if that zero is sharp. The strongest peak of energy loss can lie far higher. Over 8 eV ε₁ often grazes zero, so the plasmon can be many eV wide, and another zero could have counted. Its energy hasn't been tested against measurement."], "values": {"unscreened_plasma_energy_of_free_electrons_eV": 6.34, "least_unscreened_plasma_energy_over_polarisations_eV": 6.05, "polarisation_of_plasmon_and_onset": "along c", "lowest_plasmon_eV": 11.46, "interband_onset_eV": null, "reflectance_percent": {"450 nm": 60, "550 nm": 66, "633 nm": 68, "650 nm": 69}, "permittivity_at_633_nm": {"ε1": -12, "ε2": 17}, "interband_ε2": {"0.5 eV": 62, "0.75 eV": 40, "1 eV": 40, "1.25 eV": 30, "1.5 eV": 21, "2 eV": 16, "3 eV": 10, "5 eV": 4.8}, "plasmonic_quality_−ε1/ε2_at_633_nm": 0.69, "colour_CIELAB": {"L*": 85, "a*": 0, "b*": 5, "C*": 5}, "sunlight_absorbed_by_an_opaque_piece_percent": 28, "daylight_through_a_10_nm_film_percent": 26, "width_of_hyperbolic_range_eV": 0.0, "absorption_of_a_small_sphere_in_water_um2_per_um3": {"400 to 700 nm": 18, "700 to 1350 nm": 3.7}, "mean_interband_ε2_from_800_to_2500_nm": 36}, "structure": {"cell": {"a": 5.828, "c": 4.368}, "sites": [["Ba", "1a", 0, 0, 0], ["Au", "2c", "1/3", "2/3", 0], ["Ga", "3g", 0.5, 0, 0.5]], "relaxed_in": "r²SCAN", "starting_structure": "a calculated one from the Alexandria database"}, "ground_state": {"method": "r²SCAN", "program": "dft", "energy_above_hull_meV_per_atom": 100, "magnetic_order": "none"}, "notes_on_the_results": {"notes": ["The free electrons' plasma energy is 6.34 eV (6.1 across c and 6.9 along c). The plasmon is given for light polarised along c, where the crystal conducts best. With the transitions between bands, the lowest plasmon lies at 11.46 eV, where that polarisation's ε₁ rises through zero and ε₂, with the free electrons' part, is 0.83.", "For light polarised along c, the ε₂ of the transitions between bands is already over 1 at 0.3 eV, the lowest energy that is looked at, so no onset is given. A clear window, in which it stays under 1 just above the plasmon, is looked for only where the plasmon lies under 5 eV.", "The absorption of a small sphere of it in water has no strong, clear peak between 0.5 and 5 eV, but rises to 103 μm² per μm³ by 5 eV. The sphere's plasmon needs ε₁ near −3.5 and a small ε₂."]}, "run_times": {"this_property": ["r²SCAN single point with independent-particle optics (6 atoms, 640 k-points, 89 bands, k·p interpolation between the k-points): 90 s on 4 vCPUs (Intel Xeon)."]}}